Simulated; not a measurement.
{"formula": "MnOF2", "space_group": "C2/m", "property": "Bader charges", "method": {"name": "r²SCAN+U+rVV10 (U = 1.7 eV on Mn), with Bader's analysis of the density", "program": "our DFT code", "known_error": "In our tests on over 100 crystals, our DFT code's and VASP's mean charges of an element differed by 0.01 e in the median, and by about 0.3 e at most, in perchlorates, where our DFT code's match a calculation with all the electrons."}, "notes": ["A Bader charge is not an oxidation state: in a salt it's usually smaller, and in an alloy it also counts how the atoms share the space.", "Our own script averages the atoms' charges, and gives any maximum of the density on a bond between two like atoms of a non-metal or metalloid to those atoms.", "The remaining notes are on the crystal's structure and ground state.", "In our tests on five chlorides and bromides, the gap in r²SCAN with a U was up to 1.5 eV too narrow. We have tested no fluoride, whose gap may be several eV too narrow.", "r²SCAN+U+rVV10 can choose the wrong magnetic order, or give one to a crystal that really has none."], "caution": "The crystal's structure or ground state is in some doubt; see the notes after the results.", "structure": {"cell": {"a": 13.3, "b": 3.315, "c": 5.72, "beta": 96.3}, "sites": [["Mn", "4i", 0.2473, 0, 0.2482], ["O", "4i", 0.4993, 0, 0.6052], ["F", "4i", 0.1799, 0, 0.5686], ["F", "4i", 0.3233, 0, 0.9386]], "relaxed_in": "r²SCAN+U+rVV10 (U = 1.7 eV on Mn)", "starting_structure": "a calculated one from the Alexandria database"}, "values": {"mean_charges_e": {"Mn": 1.65, "O": 0.0, "F": -0.82}, "mean_basin_volumes_Å3": {"Mn": 10.7, "O": 15.6, "F": 15.2}}, "ground_state": {"method": "r²SCAN+U+rVV10", "program": "our DFT code", "energy_above_hull_meV_per_atom": 167, "magnetic_order": "ferrimagnetic", "kind_of_order_is_decided_in_this_method": false}, "notes_on_the_results": {"notes": ["The basins leave out 10% of the cell, where the density is under 0.001 electrons per bohr³.", "The remaining notes are on the crystal's structure and ground state.", "The crystal's relaxation began in space group P-1 with 8 atoms in the primitive cell, and ended within 0.03 Å of the higher symmetry of space group C2/m.", "Started from a learned potential's guess instead, DFT relaxes the crystal into another form, with space group C2/m and 12.49 Å³ per atom, which is 38 meV per atom lower, and which the energy above the hull doesn't count.", "Another structure of this formula, one from the Materials Project in space group P2_1/c, lies 29 meV per atom below the crystal.", "The crystal holds O₂ or O₃ units that are hardly reduced. They gain from oxygen's fitted energy without having reacted, so it looks more stable than it is.", "The magnetic order is undecided, since the lowest states are too close to rank with confidence.", "The gap depends on the order: in r²SCAN+U+rVV10 and on the same k-points, another state, with opposed spins and no net moment, has a gap that is 0.41 eV wider.", "In its magnetic order, a distortion shifts atoms by up to 0.02 Å, which is averaged out in the structure that is given."]}, "run_times": {"this_property": ["Our DFT code, r²SCAN+U+rVV10 single point with Bader charges (16 atoms, 192 k-points, spin-polarised): 68 s on 16 vCPUs (Intel Xeon)."]}}